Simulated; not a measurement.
{"formula": "K2NaAs", "space_group": "P6_3/mmc", "property": "relaxed structure and formation energy", "method": {"name": "r²SCAN+rVV10", "program": "dft", "known_error": "On compounds with a large volume per atom in our tests, it missed measured formation enthalpies by 0.06 eV per atom and volumes by 1.7% on average. Its competing phases and elements may have used any of our builds. Put on one zero, their energies agreed within 0.13 meV per atom in nine of ten, but about one magnetic run in fifty ended in another state."}, "notes": ["A learned potential took the relaxation's first steps, and DFT finished it. No distortion of lower symmetry was looked for, except any that an order of spins or orbitals brings, so the crystal may be unstable against one.", "The hull is built from a list of measured and predicted phases of these elements, in the same method. Most of those were relaxed by a learned potential and then loosely by DFT, which in a few left the potential's cell as it was.", "The formation energy is relative to bcc K, bcc Na and grey As.", "Our list of phases has no other structure of this formula, so none was compared.", "The relaxed crystal is itself among the listed phases, one from the Materials Project."], "caution": "Some of these results are doubtful; see the notes after them.", "structure": {"cell": {"a": 5.297, "c": 10.421}, "sites": [["K", "4f", "1/3", "2/3", 0.5852], ["Na", "2b", 0, 0, 0.25], ["As", "2c", "1/3", "2/3", 0.25]], "relaxed_in": "r²SCAN+rVV10", "before_relaxation": {"source": "a calculated one from the Materials Project", "space_group": "P6_3/mmc", "cell": {"a": 5.331, "c": 10.516}, "sites": [["K", "4f", "1/3", "2/3", 0.5859], ["Na", "2b", 0, 0, 0.25], ["As", "2c", "1/3", "2/3", 0.25]]}}, "values": {"formation_energy_eV_per_atom": -0.518, "energy_above_hull_meV_per_atom": 0, "cohesive_energy_eV_per_atom": 2.03, "band_gap_eV": 0.62, "gap_is_direct": true, "least_direct_gap_eV": 0.62, "density_g_per_cm3": 2.31, "volume_Å3_per_atom": 31.65, "magnetic_order": "none", "dimensions_of_bonding": 3, "is_polar": false, "nearest_neighbours_Å": {"Na–As": 3.06, "K–K": 3.43}, "neighbours": {"K": "4 K (1 at 3.43 and 3 at 3.54 Å), 4 As (1 at 3.49 and 3 at 3.51 Å) and 3 Na at 3.51 Å [KAs₄ tetrahedron, angles 98 to 119°]", "Na": "3 As at 3.06 Å and 6 K at 3.51 Å", "As": "3 Na at 3.06 Å and 8 K (2 at 3.49 and 6 at 3.51 Å)"}, "lowest_mixture_of_other_formulas": [{"formula": "K3As", "space_group": "P6_3/mmc", "share_of_atoms": 0.5, "formation_energy_eV_per_atom": -0.468, "structure_is_from": "the Materials Project"}, {"formula": "KNa2As", "space_group": "Fm-3m", "share_of_atoms": 0.5, "formation_energy_eV_per_atom": -0.522, "structure_is_by_analogy": true}], "energy_above_that_mixture_meV_per_atom": -22}, "notes_on_the_results": {"notes": ["With a gap as narrow as this crystal's, r²SCAN+rVV10 can put the wrong valley lowest, as it does in Ge.", "Through its 3 As, Na shares corners with 6 Na (Na–As–Na 120°). That count leaves out K.", "No moments survive from a start with parallel spins.", "The band gap is direct, at Γ.", "At its size, the gap in r²SCAN+rVV10 is typically 20 to 40% too narrow, by our tests, and can be under half the real one."]}, "run_times": {"relaxation_and_ground_state": ["The learned potential PET-MAD, first guess at the structure, which DFT may not use (8 atoms): 9 s on 4 vCPUs (AMD EPYC).", "r²SCAN+rVV10 single point, 2 runs (8 atoms): 6 s (75 k-points, spin-polarised) and 7 s (196 k-points) on 4 vCPUs (Intel Xeon 6975P-C).", "r²SCAN+rVV10 relaxation (8 atoms, 108 k-points, 5 steps): 8 s on 16 vCPUs (AMD EPYC).", "r²SCAN+rVV10 single point with band energies, 2 runs (8 atoms, 108 k-points): 6 s (bands at 3 k-points) and 7 s (bands at 60 k-points) on 4 vCPUs (Intel Xeon).", "Together these used 4.5 vCPU-minutes."]}}